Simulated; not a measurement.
{"formula": "Sr2RhSbO6", "space_group": "P2_1/c", "property": "point defect", "of": {"defect": "Rh on Sb's site"}, "method": {"name": "r²SCAN supercell at one k-point, searched from several starting structures in PBEsol, relaxed in VASP, given its energies by single points in our DFT code, corrected for its size, and set against HSE06's band edges", "program": "VASP 6.6.1 for the supercells' structures, with our DFT code for their energies, our DFT code for the band edges and the permittivity, and pydefect 0.10.1 for the correction", "known_error": "This sort of defect wasn't checked systematically, but donors' levels deeper than 0.1 eV were 0.4 eV from measured ones on average, and anion vacancies' 0.6 eV; formation energies were 0.5 eV off for Schottky and Frenkel pairs, nearly all in halides, and a like calculation of neutral oxygen vacancies was 0.8 eV off. All those tests but the oxygen vacancies' had VASP's energies for the supercells, and not our DFT code's. The cells weren't relaxed again in our DFT code, which would usually change the energies only slightly."}, "notes": ["Charges from 0 to −4 were calculated, in a supercell of 80 atoms whose images lie 11.2 Å apart. There, at one mean-value k-point, away from Γ, VASP relaxed 16 defect structures with PBEsol, and then, with r²SCAN, the best at each charge that the defect held. A relaxation stops, often at its first step in the second functional, once it is predicted to gain under 4 meV more in the first or 8 meV in the second, and that gain is counted. One that runs out of steps may have up to 50 meV left. The size correction (after Kumagai and Oba) uses a static permittivity of 14.4 to 15.7 by axis.", "Each charge's spin was chosen at a k-point that splits degenerate levels, and in PBEsol unless another came close there, so a higher one may be the true one. Only the nearest neighbours are listed, so longer bonds may be left out."], "caution": "Some of these results are doubtful; see the notes after them.", "values": {"host_band_gap_eV": 2.03, "stable_charges": null, "transition_levels": [{"charges": "0/-1", "above_valence_band_eV": null, "below_conduction_band_eV": null}, {"charges": "-1/-2", "above_valence_band_eV": null, "below_conduction_band_eV": null}], "formation_energy_with_fermi_level_at_valence_band_top_eV": {"0": null, "-1": null, "-2": 3.41}, "formation_energy_with_fermi_level_in_mid_gap_eV": null, "growth_for_these_energies": {"favours_the_defect": "most", "chemical_potentials_from_elements_at_0_K_eV": {"Rh": -0.41, "Sb": -3.14}, "in_equilibrium_with": ["the phases into which the crystal would decompose, in its place", "solid SrRh₂O₄ (structure by analogy)", "solid Sr₆Sb₂O₁₁ (structure by analogy)", "solid Sr₂Sb₂O₇ from the Materials Project", "solid Sr₆Rh₅O₁₅ from the Materials Project"]}, "opposite_growth": {"chemical_potentials_from_elements_at_0_K_eV": {"Rh": 0.0, "Sb": -2.46}, "in_equilibrium_with": ["the phases into which the crystal would decompose, in its place", "elemental Rh", "solid SrRh₂O₄ (structure by analogy)", "solid Sr₆Sb₂O₁₁ (structure by analogy)", "solid Sr₂Sb₂O₇ from the Materials Project"], "adds_to_formation_energy_eV": 0.27}, "unpaired_electrons": {"0": 2, "-1": 1, "-2": 0}}, "structure": {"cell": {"a": 5.649, "b": 5.61, "c": 9.743, "beta": 125.35}, "sites": [["Sr", "4e", 0.2438, 0.0292, 0.7491], ["Rh", "2a", 0, 0, 0], ["Sb", "2d", 0.5, 0, 0.5], ["O", "4e", 0.1867, 0.2125, 0.464], ["O", "4e", 0.253, 0.7211, 0.464], ["O", "4e", 0.3238, 0.0086, 0.255]], "relaxed_in": "r²SCAN", "starting_structure": "a calculated one from the Alexandria database"}, "ground_state": {"method": "r²SCAN", "program": "our DFT code", "energy_above_hull_meV_per_atom": 19, "magnetic_order": "none"}, "notes_on_the_results": {"notes": ["Aligned by the mean electrostatic potential, HSE06's valence-band top lies 1.05 eV below r²SCAN's, and its conduction-band bottom 0.19 eV above r²SCAN's, whose gap is 0.79 eV with the supercell's settings. These values leave out spin–orbit coupling, which narrows the ground state's gap by 0.04 eV. Unless it is said below, a deep level stays put while those edges move, so its depth changes by that edge's shift.", "The formation energies and levels are from single points in our DFT code with r²SCAN, at the same k-point, on the structures that VASP relaxed: the perfect cell's and the defect's at charges of 0, −1 and −2. The elements' energies are our DFT code's too, as the chemical potentials are. The structures, the spins, the orbitals that decide which states count and the relaxation that follows a capture are VASP's. So are r²SCAN's own gap and band edges above.", "At a charge of −2, it has 6 O at 2.05 Å, where Sb had 6 O at 1.99 Å. At a charge of −1, with one unpaired electron and 52% of the atoms' spin on one Rh, it has 6 O at 2.03 Å, where Sb had 6 O at 1.99 Å. At a charge of 0, with two unpaired electrons and 35% of the atoms' spin on one Rh, it has 6 O at 2.02 Å, where Sb had 6 O at 1.99 Å.", "These energies put the crystal 19 meV per atom above its competing phases of other formulas, which is within the functional's error, so it is taken as level with them, which narrows the chemical potentials' range or fixes them.", "The following capture's numbers are only for information, and aren't settled, since the energy of one of its two charges isn't. At a charge of −1 the defect can capture a hole from the valence-band top, which frees 1.24 eV. The energy that the atoms then give to phonons is uncertain, since before they move the captured carrier may lie partly in a band, so it isn't given, and nor is what follows from it. Any error in HSE06's gap passes into these energies. Transitions within Rh's own d or f shells weren't calculated.", "Where Rh has a partly filled d or f shell, its levels are less sure, since r²SCAN misplaces such a shell. No run was made at a positive charge, since the search stops where PBEsol shows no level of the defect's own for more holes, so such a state isn't ruled out.", "This method gives each carrier all of its band edge's move from r²SCAN to HSE06, or none of it, though a carrier may really take a part. Carriers that several atoms near the defect share are given none, which may leave the calculated state too low at a charge of 0 and −1. So the energy at a charge of 0 or −1 turns on that, and isn't settled. That leaves the list of stable charges, the formation energy in mid-gap and the levels (0/−1) and (−1/−2) unsettled.", "These numbers aren't settled, and are only for information. The charges that came out stable are 0, −1 and −2. With the Fermi level at the valence-band top, the formation energy came out at 0.37 eV at a charge of 0 and 1.62 eV at −1. Counted from the valence-band top, the runs put the level (0/−1) at 1.24 eV and the level (−1/−2) at 1.79 eV. In mid-gap the formation energy came out at 0.37 eV.", "O₂ is taken as no richer than at 1000 K and 1 bar, and all else is at 0 K. With the Fermi level less than 0.32 eV below the conduction-band bottom its energy is below zero, so it would form until it had pushed the Fermi level back.", "The remaining notes are on the crystal's structure and ground state.", "In our tests on compounds of Rh, Ir, Pd, Pt or Au with oxygen or a halogen, so narrow a gap in r²SCAN was typically 45 to 65% narrower than HSE06's, which may itself be too wide."]}, "run_times": {"this_property": ["Our DFT code, r²SCAN single point (20 atoms, 36 k-points): 11 s on 4 vCPUs (Intel Xeon).", "Our DFT code, HSE06 single point with band energies (20 atoms, 75 k-points, bands at 1 k-point): 3.1 min on 16 vCPUs (Intel Xeon).", "Our DFT code, r²SCAN single point with band energies (20 atoms, 80 k-points, bands at 4 k-points): 16 s on 4 vCPUs (Intel Xeon).", "Our DFT code, r²SCAN DFPT Γ-point phonons, permittivity and Born charges with their ground state (20 atoms, 96 k-points, further k-points of its own for the field's response): 2.6 min on 16 vCPUs (Intel Xeon).", "pydefect, finite-size charge corrections, 15 runs: 2 to 4 s each on 4 vCPUs (AMD EPYC), summing to 42 s.", "Our DFT code, r²SCAN single point, 4 runs (80 atoms, 1 k-point): from 36 s (charged cell) to 90 s (spin-polarised) on 4 vCPUs (Intel Xeon), summing to 4.6 min.", "Its runs, timed or not, include those on the perfect crystal, and any on an element, but not those behind its hull of competing phases."]}}